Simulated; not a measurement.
{"formula": "La12Si6Bi", "space_group": "Im-3", "property": "Bader charges", "method": {"name": "r²SCAN, with Bader's analysis of an all-electron density by linearised augmented plane waves (LAPW), on the structure that was relaxed by PAW", "program": "The DFT code, after a first analysis in the DFT code", "known_error": "LAPW is used since a first analysis by PAW showed a very flat density between the atoms. There a small change of the density can create, remove or multiply the electrons outside the atoms, and the DFT code warns that even a small error or strain can change an atom's charge by over 1 e. We give no figure for LAPW's own error, and these values are for one functional, one volume and one k-mesh, and for its default basis. A larger basis can still change or remove a faint maximum."}, "notes": ["A Bader charge is not an oxidation state: in a salt it's usually smaller, and in an alloy it also counts how the atoms share the space.", "Our own script averages the atoms' charges, and gives any maximum of the density on a bond between two like atoms of a non-metal or metalloid to those atoms.", "Electrons between the atoms, as in an electride, count as an atom's unless the density has a maximum there.", "The values leave out spin–orbit coupling."], "caution": "The crystal's structure or ground state is in some doubt; see the notes after the results.", "structure": {"cell": {"a": 10.527}, "sites": [["La", "24g", 0, 0.1909, 0.2968], ["Si", "12e", 0.1112, 0, 0.5], ["Bi", "2a", 0, 0, 0]], "relaxed_in": "r²SCAN", "starting_structure": "a calculated one from the Alexandria database"}, "values": {"mean_charges_e": {"La": 0.95, "Si": -1.51, "Bi": -1.87}, "mean_basin_volumes_Å3": {"La": 29.6, "Si": 28.9, "Bi": 48.6}, "electrons_outside_the_atoms_per_formula_unit": 0.45}, "ground_state": {"method": "r²SCAN", "program": "dft", "energy_above_hull_meV_per_atom": 65, "magnetic_order": "ferromagnetic", "kind_of_order_is_decided_in_this_method": false}, "notes_on_the_results": {"notes": ["The density has maxima away from the nuclei, whose 0.45 electrons per formula unit belong to no atom.", "Those maxima are faint: on the way to a nearby nucleus the density falls by at most 0.56%. The charges of a formula unit's atoms add up to the electrons outside the atoms, and so depend on them too.", "No other run in this record confirms LAPW's figures.", "The LAPW run was spin-polarised, and its cell of 19 atoms ended with an absolute magnetisation of 3.32 μB, for the first analysis's 3.30. Its warning lost_moment compares with the moments that it began with.", "The remaining notes are on the crystal's structure and ground state.", "The magnetic order is undecided, since a rougher run with opposed spins, which are slight within the atomic spheres, ended near or below parallel spins and wasn't followed up. DFT often gives a metal weak moments that the real one lacks, so this one's may not be real."]}, "run_times": {"this_property": ["r²SCAN single point with Bader charges (19 atoms, 6×6×6 k-mesh, spin-polarised): 54 s on 16 vCPUs (AMD EPYC).", "r²SCAN all-electron LAPW single point with Bader charges (19 atoms, 6×6×6 k-mesh, spin-polarised): 5.0 min on 16 vCPUs (Intel Xeon).", "Together these used 94 vCPU-minutes."]}}